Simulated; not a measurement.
{"formula": "FeNb4S8", "space_group": "P6_3/mmc", "property": "electric field gradients and quadrupole couplings", "method": {"name": "r²SCAN", "program": "dft", "known_error": "In our tests on 74 crystals, none a known magnet or with a U, 83 quadrupole couplings lay typically 10% from the measured ones, but small ones can be far off, and in four salts with nearly degenerate d orbitals Fe's Mössbauer splittings were mostly 1.6 to 3 times too large."}, "notes": ["The gradients are for atoms at rest. Vzz is the tensor's principal value of largest size. A coupling is the size of eQVzz/h, for the isotope's tabulated quadrupole moment Q (Stone, IAEA, INDC(NDS)-0833, 2021). A site's number counts its element's sites in the structure's order.", "The remaining notes are on the crystal's structure and ground state.", "Without a U, r²SCAN can turn an insulating sulfide or selenide with moments into a metal, as r²SCAN did GaV₄S₈ in our tests, though most such metals had no gap in HSE06 either.", "r²SCAN can give a metal moments that are too large, or that the real one lacks, and can choose the wrong order."], "caution": "Some of these results are doubtful; see the notes after them.", "values": {"sites": {"Fe": {"Vzz_1e21_V_per_m2": -6.63, "asymmetry": 0.05}, "Nb1": {"Vzz_1e21_V_per_m2": -3.11, "asymmetry": 0.01, "Vzz_axis": "along c", "isotope": "93Nb", "quadrupole_coupling_size_MHz": 24.1, "highest_NQR_line_MHz": 4.01}, "Nb2": {"Vzz_1e21_V_per_m2": -4.14, "asymmetry": 0.1, "Vzz_axis": "along c", "isotope": "93Nb", "quadrupole_coupling_size_MHz": 32.0, "highest_NQR_line_MHz": 5.33}, "S1": {"Vzz_1e21_V_per_m2": -2.95, "asymmetry": 0.01, "isotope": "33S", "quadrupole_coupling_size_MHz": 4.95, "highest_NQR_line_MHz": 2.47}, "S2": {"Vzz_1e21_V_per_m2": 3.1, "asymmetry": 0.55, "isotope": "33S", "quadrupole_coupling_size_MHz": 5.21, "highest_NQR_line_MHz": 2.73}}}, "structure": {"cell": {"a": 6.707, "c": 12.121}, "sites": [["Fe", "2a", 0, 0, 0], ["Nb", "2b", 0, 0, 0.25], ["Nb", "6h", 0.4946, 0.9892, 0.25], ["S", "4f", "1/3", "2/3", 0.1196], ["S", "12k", 0.1676, 0.3352, 0.6221]], "relaxed_in": "r²SCAN", "starting_structure": "a calculated one from the Materials Project"}, "ground_state": {"method": "r²SCAN", "program": "dft", "energy_above_hull_meV_per_atom": 0, "magnetic_order": "antiferromagnetic"}, "notes_on_the_results": {"notes": ["By Löwdin's projections, Nb1's d orbitals hold 4.17 electrons, and dxy + dx²−y² − (dxz + dyz)/2 − dz² is +0.04, with z along the axis of Vzz; Nb2's d orbitals hold 4.14 electrons, and dxy + dx²−y² − (dxz + dyz)/2 − dz² is +0.04, with z along the axis of Vzz. These counts move charge from anions to cations, so they compare only between sites with like neighbours, and to about 0.03 electron. A positive imbalance makes Vzz more positive, but uneven p orbitals, which aren't counted, often outweigh it.", "At Fe, S1 and S2, a coarser mesh of k-points may change the gradient by up to a quarter, or by 0.04 × 10²¹ V/m² where it is small.", "The gradients are those of the magnetic state, whose order, uneven filling of the orbitals or slight distortion can give a site a gradient or an asymmetry that the structure's symmetry forbids. Where it makes a site's atoms differ, the largest is given. Vzz runs from −4.14 to −4.00 at Nb2. An NQR line leaves out the hyperfine field of that order, which would split it.", "The remaining notes are on the crystal's structure and ground state.", "Learned potentials relaxed some other structures of this formula and put them higher, and DFT didn't calculate them, so one may still be lower."]}, "run_times": {"this_property": ["r²SCAN single point with electric field gradients, 2 runs (52 atoms, spin-polarised): 61 s (54 k-points) and 1.8 min (108 k-points) on 16 vCPUs (AMD EPYC).", "r²SCAN single point (52 atoms, 128 k-points, spin-polarised): 3.7 min on 16 vCPUs (AMD EPYC).", "Together these used 1.7 vCPU-hours."]}}